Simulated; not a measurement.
{"formula": "TiSe2", "space_group": "P-3m1", "property": "the optical frequencies, with the atoms that move in each", "method": {"name": "lattice dynamics at Γ, starting from the crystal as relaxed in revTPSS", "program": "VASP 6.6.1", "run_in": "revTPSS", "as_run": ["VASP calculated the vibrations at Γ from displacements in revTPSS, for the relaxed crystal."], "in_general": "The harmonic frequencies at the zone centre of the primitive cell are calculated in the ground state's own method and magnetic order, for a metal or an insulator. They leave out the longitudinal shift, anharmonicity and the rest of the zone, so they can't show that a crystal is stable. Against 15 or more crystals' measurements, r²SCAN's and HSE06's highest frequency was typically 2 or 3% off, more if soft. Our DFT code gives the force constants, or VASP the forces on displaced atoms, from which our own scripts take them. The scripts impose the crystal's symmetry and the acoustic sum rule, and find the modes."}, "notes": ["VASP calculated the vibrations at Γ from displacements in revTPSS, for the relaxed crystal."], "values": {"lowest_optical_vibration_at_Γ_in_cm⁻¹": 139, "highest_vibration_at_Γ_without_the_longitudinal_shift_in_cm⁻¹": 301}, "structure": {"cell": {"a": 3.506, "c": 6.175}, "sites": [["Ti", "1a", 0, 0, 0], ["Se", "2d", "1/3", "2/3", 0.2508]], "relaxed_in": "revTPSS", "starting_structure": "a measured one from the Crystallography Open Database"}, "notes_on_the_results": {"notes": ["Optical vibrations at Γ in cm⁻¹, each with the element that has the largest share of its kinetic energy: 139 (×2, 100% Se), 149 (×2, 77% Ti), 196 (100% Se), 301 (77% Ti).", "Each element's frequency in cm⁻¹, if one of its atoms moved in every primitive cell, all in step, with the other atoms held, as a root mean square over sites and directions: Ti 186 and Se 135. That leaves out the forces between an atom and its own copies, the nearest 3.5 Å away, so an atom that moved alone could be far faster. The root mean square of all the frequencies at Γ, with the three acoustic ones as zero, is 154 cm⁻¹."]}, "run_times": {"this_calculation": ["VASP, revTPSS forces in one displaced cell for Γ phonons, 3 runs (3 atoms, 3,600 k-points): 4.1 to 4.3 min each on 16 vCPUs (AMD EPYC), summing to 13 min."]}}